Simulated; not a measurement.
{"material": "amorphous SiO₂/largely crystalline HfO₂ with an oxide layer of 75% Ba and 25% Cs", "family": "dipole layers between amorphous silica and largely crystalline hafnia", "design": {"dopant": "Ba", "codopant": "Cs", "share": 25}, "added_cations_1e14_per_cm2": {"Ba": 5.44, "Cs": 1.81}, "method": "Learned potentials made this structure. NEP89 quenched the two films, and PET-MAD relaxed them, and then, with every mass set to 25 u, melted the middle of the stack at 5000 K, held it at 3200 K for 4.5 ps, cooled it to 1400 K in 9 ps and then to 100 K, and relaxed it. r²SCAN at 500 eV (PAW, Γ point, dipole correction) then relaxed it for up to 12 steps, towards 0.12 eV/Å. Atoms tagged 0 stayed where the potentials put them, and those tagged 2 moved as one body. The undoped stacks' and crystalline oxides' values were calculated beforehand in the DFT code, with the same PAW files. A threshold shift is the vacuum step of a blank, which is the same stack with a layer of HfO₂, less this stack's.", "check_against_measurements": "This method missed its check: for six elements, differences between mean shifts were 0.32 V off, where 0.25 was allowed and predicting no change gives 0.44. That supports a large change's direction, and not its size. The other quantities are unchecked. No measured shift was compared for Ba. No measured shift was compared for Cs.", "limits": "There is no silicon channel, gate metal or fixed charge, and the layer was put at the interface by hand. The potentials have no explicit long-range electrostatics. PET-MAD's energies favour large dipoles more than r²SCAN's do, so it probably exaggerates differences between layers. The slab's free faces can set its gap. The melt's height is fixed by an assumed volume for each oxide, which the added thickness mostly repeats.", "note": "This is one small glass. Its step scatters from glass to glass by 0.6 to 1.2 V, depending on the layer, so only the mean of many is a prediction. A state's shares are as the DFT code divides it among the atoms, and another division would give other shares.", "zero_of_the_shifts": "The blank only adds HfO₂ to HfO₂, which should shift nothing, yet its vacuum step lies 0.26 ± 0.05 V from that of the stack with no layer, for an unknown cause. So the zero of these shifts is unsure by about that much, and those from the blank were mostly more negative than the measured ones.", "threshold_shift_of_all_cells_V": {"mean": -1.542, "standard_error": 0.089, "cells": 127, "mean_from_the_stack_with_no_layer": -1.273}, "r2SCAN": {"vacuum_step_hafnia_less_silica_eV": 0.321, "slab_gap_eV": 3.27, "highest_filled_state_shares": {"Si": 0.0, "O": 0.94, "Hf": 0.05, "Ba": 0.01, "Cs": 0.0}, "lowest_empty_state_shares": {"Si": 0.09, "O": 0.51, "Hf": 0.01, "Ba": 0.23, "Cs": 0.15}, "threshold_shift_V": -2.174, "largest_force_left_eV_per_angstrom": 0.118, "dopants": {"Ba": {"effective_coordination_number": 5.09, "oxygen_bond_angstrom": 2.652, "share_of_its_oxygens_on_Si": 0.23, "share_of_its_oxygens_on_Hf": 0.77}, "Cs": {"effective_coordination_number": 4.42, "oxygen_bond_angstrom": 3.053, "share_of_its_oxygens_on_Si": 0.6, "share_of_its_oxygens_on_Hf": 0.4}}, "Si_O_Si_bridges": 46, "oxygens_on_one_Si": 4, "O_O_bonds": 0}, "structure_from_the_learned_potentials": {"cell_angstrom": [10.5, 10.5, 30.0], "elements": "Si Si Si O O O O O Si O O O O O O O O O Si O Si O O O Si O O O O O Si O Si O O Si Si O Si Si Si O O O Si O O O Si O O Si O Si Si O O O O O O O O Si O O O Si Si O Si Si Hf O O Hf Hf O Hf O O O O O O Hf O Hf O Hf Hf O O Hf Hf O O O O Hf O O Hf O O O O Hf Hf Hf O Hf O O O O O Hf O O O O O Hf O Hf Hf O Hf O O O Hf O Hf O O O O O Hf O O O O Ba O O O Ba Cs O Ba Ba O Cs Ba Ba O", "tags": "101000110010010110110100101010110101100011110110011011010001100101011000122122212221121222221212122211121121112211112121112121221111222221211121111111111111111", "positions_angstrom": [[4.906, 7.893, 11.506], [5.356, 6.507, 5.924], [5.557, 1.583, 9.241], [4.18, 5.397, 5.763], [1.628, 4.806, 5.691], [1.114, 8.47, 7.858], [5.012, 2.571, 10.363], [3.83, 3.658, 12.278], [8.049, 5.33, 6.136], [6.78, 2.412, 8.588], [8.912, 2.153, 13.994], [6.089, 2.103, 6.072], [2.906, 4.525, 7.987], [2.466, 2.628, 9.85], [0.042, 10.028, 6.059], [8.751, 2.757, 11.366], [4.984, 6.38, 12.068], [6.75, 5.894, 5.33], [2.791, 5.638, 9.174], [6.024, 8.973, 12.098], [1.043, 8.726, 6.266], [5.327, 7.915, 9.933], [2.514, 9.02, 5.706], [9.442, 9.755, 8.392], [0.959, 2.148, 9.332], [4.476, 9.098, 7.61], [3.471, 8.542, 11.918], [7.927, 3.803, 6.644], [3.203, 9.627, 14.429], [8.487, 1.21, 6.841], [9.612, 3.944, 10.647], [0.559, 1.241, 10.564], [0.017, 8.71, 9.016], [0.013, 4.685, 11.786], [3.513, 2.834, 6.05], [0.46, 10.45, 11.472], [8.603, 1.581, 12.55], [0.571, 7.324, 5.605], [4.574, 1.642, 6.423], [4.758, 7.742, 8.444], [3.684, 3.384, 10.666], [9.554, 0.214, 12.258], [5.936, 0.268, 10.126], [4.392, 0.445, 12.371], [0.358, 5.767, 6.044], [0.033, 3.442, 9.425], [0.573, 9.208, 10.445], [5.62, 6.753, 7.506], [9.351, 6.058, 8.57], [1.487, 5.975, 10.093], [8.787, 5.084, 9.788], [4.083, 9.208, 6.029], [3.838, 4.923, 10.173], [1.065, 5.983, 11.703], [9.804, 0.37, 7.263], [9.636, 7.414, 9.374], [4.896, 7.964, 5.305], [0.142, 5.61, 7.665], [4.504, 1.344, 8.028], [7.07, 0.937, 12.451], [2.434, 5.712, 12.564], [0.369, 1.413, 7.968], [4.37, 0.25, 5.605], [3.978, 5.234, 12.819], [9.456, 5.36, 5.309], [0.425, 7.206, 12.454], [3.315, 7.041, 8.61], [3.215, 9.881, 12.864], [5.877, 0.094, 11.759], [8.207, 6.273, 7.456], [3.06, 4.377, 6.364], [7.349, 2.369, 7.052], [6.186, 7.48, 19.185], [9.869, 5.185, 24.639], [6.373, 7.992, 24.694], [8.134, 10.375, 20.611], [1.123, 9.143, 24.264], [9.871, 10.435, 24.64], [8.12, 3.892, 24.268], [0.95, 0.925, 19.01], [1.121, 7.673, 22.873], [1.12, 5.148, 22.681], [2.87, 5.185, 24.635], [7.831, 6.314, 18.981], [1.281, 5.893, 18.781], [2.871, 1.309, 23.165], [6.293, 6.301, 21.078], [8.123, 9.142, 24.268], [6.368, 2.742, 24.695], [6.37, 1.306, 23.17], [1.12, 3.893, 24.263], [8.119, 2.421, 22.882], [6.417, 3.802, 20.622], [2.872, 6.559, 23.165], [8.141, 5.02, 20.496], [4.629, 10.398, 22.682], [4.314, 8.637, 19.493], [2.872, 7.995, 24.69], [4.626, 5.149, 22.683], [4.621, 3.892, 24.265], [4.531, 3.388, 19.032], [1.958, 4.382, 15.77], [0.917, 10.191, 20.549], [8.122, 7.672, 22.879], [10.147, 2.824, 17.03], [2.864, 7.578, 17.078], [8.12, 5.146, 22.685], [2.868, 7.261, 19.018], [0.738, 4.545, 17.234], [2.876, 2.124, 19.169], [4.624, 7.673, 22.877], [9.869, 1.306, 23.168], [1.598, 8.67, 19.548], [9.831, 1.146, 21.047], [8.2, 3.613, 18.848], [6.456, 8.46, 17.529], [8.12, 10.396, 22.685], [6.425, 2.415, 19.03], [6.37, 5.183, 24.642], [6.619, 9.067, 20.438], [4.656, 6.05, 18.91], [9.651, 9.174, 20.352], [1.119, 10.398, 22.681], [9.848, 2.357, 19.194], [9.874, 7.994, 24.691], [4.829, 10.24, 20.579], [4.625, 9.143, 24.266], [1.119, 2.422, 22.874], [1.126, 4.864, 20.61], [4.802, 0.874, 18.97], [6.382, 1.099, 21.037], [9.906, 6.221, 21.013], [6.372, 6.556, 23.169], [4.622, 2.423, 22.876], [9.87, 6.558, 23.167], [6.372, 10.433, 24.644], [2.872, 10.435, 24.634], [9.877, 3.746, 20.684], [2.869, 2.745, 24.689], [2.912, 1.934, 17.189], [4.609, 4.796, 20.586], [2.906, 0.707, 20.876], [9.871, 2.744, 24.692], [2.848, 3.664, 20.833], [9.97, 5.789, 16.462], [1.476, 1.908, 15.172], [2.858, 6.266, 20.98], [4.388, 5.316, 14.331], [6.35, 2.616, 17.06], [4.276, 9.777, 16.888], [7.915, 0.122, 16.106], [8.157, 1.009, 18.934], [9.833, 7.628, 18.387], [1.847, 7.022, 14.803], [1.708, 10.454, 12.509], [8.208, 7.022, 12.203], [4.405, 4.376, 16.659], [8.133, 3.938, 15.941], [1.2, 3.436, 18.994]]}, "structure_after_r2SCAN": {"cell_angstrom": [10.5, 10.5, 30.0], "elements": "Si Si Si O O O O O Si O O O O O O O O O Si O Si O O O Si O O O O O Si O Si O O Si Si O Si Si Si O O O Si O O O Si O O Si O Si Si O O O O O O O O Si O O O Si Si O Si Si Hf O O Hf Hf O Hf O O O O O O Hf O Hf O Hf Hf O O Hf Hf O O O O Hf O O Hf O O O O Hf Hf Hf O Hf O O O O O Hf O O O O O Hf O Hf Hf O Hf O O O Hf O Hf O O O O O Hf O O O O Ba O O O Ba Cs O Ba Ba O Cs Ba Ba O", "tags": "101000110010010110110100101010110101100011110110011011010001100101011000122122212221121222221212122211121121112211112121112121221111222221211121111111111111111", "positions_angstrom": [[4.948, 7.856, 11.466], [5.356, 6.507, 5.924], [5.552, 1.585, 9.25], [4.18, 5.397, 5.763], [1.628, 4.806, 5.691], [1.114, 8.47, 7.858], [4.994, 2.575, 10.363], [3.798, 3.691, 12.273], [8.049, 5.33, 6.136], [6.78, 2.412, 8.588], [8.878, 2.119, 13.979], [6.089, 2.103, 6.072], [2.906, 4.525, 7.987], [2.456, 2.64, 9.854], [0.042, 10.028, 6.059], [8.744, 2.735, 11.343], [4.989, 6.364, 12.09], [6.75, 5.894, 5.33], [2.776, 5.642, 9.167], [6.083, 8.907, 12.07], [1.043, 8.726, 6.266], [5.388, 7.856, 9.903], [2.514, 9.02, 5.706], [9.442, 9.755, 8.392], [0.957, 2.149, 9.33], [4.476, 9.098, 7.61], [3.503, 8.54, 11.741], [7.927, 3.803, 6.644], [3.136, 9.375, 14.314], [8.487, 1.21, 6.841], [9.6, 3.924, 10.623], [0.539, 1.24, 10.551], [0.017, 8.71, 9.016], [0.026, 4.643, 11.752], [3.513, 2.834, 6.05], [0.477, 10.441, 11.453], [8.599, 1.557, 12.529], [0.571, 7.324, 5.605], [4.574, 1.642, 6.423], [4.758, 7.742, 8.444], [3.674, 3.403, 10.669], [9.598, 0.22, 12.274], [5.91, 0.25, 10.112], [4.432, 0.362, 12.408], [0.358, 5.767, 6.044], [0.021, 3.433, 9.397], [0.607, 9.214, 10.419], [5.62, 6.753, 7.506], [9.351, 6.058, 8.57], [1.442, 5.973, 10.032], [8.785, 5.076, 9.776], [4.083, 9.208, 6.029], [3.828, 4.937, 10.162], [1.001, 5.998, 11.633], [9.804, 0.37, 7.263], [9.638, 7.416, 9.357], [4.896, 7.964, 5.305], [0.142, 5.61, 7.665], [4.504, 1.344, 8.028], [7.087, 0.892, 12.401], [2.396, 5.778, 12.452], [0.369, 1.413, 7.968], [4.37, 0.25, 5.605], [3.903, 5.272, 12.814], [9.456, 5.36, 5.309], [0.273, 7.18, 12.366], [3.315, 7.041, 8.61], [3.219, 9.784, 12.796], [5.895, 0.031, 11.746], [8.207, 6.273, 7.456], [3.06, 4.377, 6.364], [7.349, 2.369, 7.052], [5.858, 7.162, 19.011], [9.514, 4.862, 24.479], [6.018, 7.669, 24.534], [7.786, 10.053, 20.462], [0.768, 8.82, 24.103], [9.516, 10.112, 24.48], [7.765, 3.57, 24.108], [0.595, 0.607, 18.84], [0.766, 7.35, 22.713], [0.764, 4.826, 22.521], [2.515, 4.862, 24.475], [7.479, 5.947, 18.783], [0.984, 5.587, 18.585], [2.516, 0.987, 23.005], [5.942, 5.989, 20.894], [7.768, 8.819, 24.108], [6.013, 2.42, 24.535], [6.015, 0.983, 23.01], [0.766, 3.57, 24.103], [7.764, 2.099, 22.721], [6.06, 3.482, 20.489], [2.517, 6.236, 23.005], [7.787, 4.699, 20.345], [4.274, 10.076, 22.522], [4.004, 8.329, 19.316], [2.517, 7.672, 24.53], [4.271, 4.827, 22.523], [4.266, 3.57, 24.105], [4.19, 3.087, 18.871], [1.624, 4.068, 15.596], [0.569, 9.891, 20.408], [7.767, 7.349, 22.719], [9.781, 2.566, 16.9], [2.468, 7.509, 16.981], [7.765, 4.823, 22.525], [2.543, 6.981, 18.87], [0.42, 4.246, 17.07], [2.528, 1.816, 19.047], [4.269, 7.351, 22.717], [9.514, 0.984, 23.008], [1.274, 8.327, 19.522], [9.475, 0.845, 20.887], [7.829, 3.28, 18.709], [6.241, 8.159, 17.385], [7.765, 10.074, 22.525], [6.063, 2.068, 18.936], [6.015, 4.86, 24.482], [6.277, 8.748, 20.274], [4.311, 5.748, 18.706], [9.305, 8.879, 20.184], [0.764, 10.076, 22.521], [9.503, 2.046, 19.061], [9.519, 7.672, 24.531], [4.482, 9.909, 20.438], [4.27, 8.82, 24.106], [0.764, 2.099, 22.714], [0.786, 4.563, 20.447], [4.428, 0.571, 18.857], [6.03, 0.781, 20.866], [9.556, 5.912, 20.817], [6.017, 6.234, 23.009], [4.267, 2.101, 22.715], [9.515, 6.235, 23.006], [6.016, 10.11, 24.484], [2.517, 10.113, 24.473], [9.53, 3.438, 20.53], [2.514, 2.422, 24.529], [2.573, 1.644, 17.051], [4.264, 4.504, 20.415], [2.546, 0.399, 20.725], [9.516, 2.422, 24.532], [2.503, 3.343, 20.667], [9.701, 5.534, 16.277], [0.99, 1.548, 15.111], [2.524, 5.948, 20.811], [4.192, 5.35, 14.353], [6.012, 2.178, 16.938], [4.061, 9.538, 16.762], [7.628, -0.092, 15.977], [7.814, 0.689, 18.781], [9.504, 7.317, 18.276], [1.635, 6.748, 14.811], [1.756, 10.456, 12.441], [8.087, 6.623, 12.742], [4.061, 3.853, 16.457], [7.736, 3.79, 16.037], [0.851, 3.133, 18.844]]}, "run_times": ["melt and quench of 2 cells with the learned potential PET-MAD, 64 runs (159 atoms): 1,975 to 6,452 s each on 4 vCPUs (AMD EPYC, Intel Xeon).", "r²SCAN relaxation, 127 runs (159 atoms): 155 to 1,009 s each on 16 vCPUs (AMD EPYC, Intel Xeon).", "HSE06 single point, 4 runs (159 atoms): 439 to 896 s each on 16 vCPUs (AMD EPYC, Intel Xeon).", "r²SCAN relaxation (159 atoms): 468 s on 16 vCPUs (AMD EPYC)."]}